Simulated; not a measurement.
{"formula": "ScPtSn", "space_group": "P-62m", "property": "phonon-limited electrical resistivity", "method": {"name": "An attempt at harmonic phonons and their coupling to the electrons by linear response in PBEsol, with spin–orbit coupling", "program": "dft", "known_error": "In our tests on 16 heavy metals it gave 0.6 to 1.3 times the measured resistivities, and typically 0.85 times."}, "notes": ["The second relaxation has no spin–orbit coupling.", "It's in PBEsol since we don't run r²SCAN's linear response with spin–orbit coupling.", "The remaining notes are on the crystal's structure and ground state.", "A real form can lie above another if it is made at high pressure or temperature. DFT can also misrank two forms, as r²SCAN puts rutile above anatase, and hcp Co above bcc."], "values": {"resistivity_300K_microohm_cm": null}, "structure": {"cell": {"a": 7.383, "c": 3.723}, "sites": [["Sc", "3f", 0.3954, 0, 0], ["Pt", "1a", 0, 0, 0], ["Pt", "2d", "1/3", "2/3", 0.5], ["Sn", "3g", 0.7296, 0, 0.5]], "relaxed_in": "r²SCAN", "starting_structure": "a calculated one from the Materials Project"}, "ground_state": {"method": "r²SCAN", "program": "dft", "energy_above_hull_meV_per_atom": 36, "magnetic_order": "none"}, "notes_on_the_results": {"notes": ["No value is given. In PBEsol it has an imaginary harmonic phonon, of 8.2i meV at q = (0, 0, 0.5) in the reciprocal axes of the cell that is given. The crystal may distort, or be held by its atoms' own motion, or the functional may be wrong. In that phonon, Pt has 69% of the atoms' mean square displacement and Sc 31%. That displacement is 69% along c and 31% in the plane of a and b. Of the mean square motion between Pt and its nearest neighbours (Sn and Sc), 3% is along the bonds and the rest across them. For the linear response, the crystal was first relaxed again in PBEsol, where its volume is 2.2% smaller.", "The remaining notes are on the crystal's structure and ground state.", "The crystal lies 36 meV per atom above another structure of this formula, one from OQMD in space group F-43m."]}, "run_times": {"this_property": ["PBEsol single point, 2 runs (9 atoms): 5 s (54 k-points) and 16 s (686 k-points) on 4 vCPUs (Intel Xeon).", "PBEsol relaxation (9 atoms, 250 k-points, 5 steps): 15 s on 4 vCPUs (Intel Xeon).", "PBEsol+SOC DFPT electron–phonon coupling with its ground state, Boltzmann resistivity and Eliashberg equations, stopped early after an imaginary phonon (9 atoms, 128 k-points, 16-point q-mesh): 14 min on 60 vCPUs (Intel Xeon).", "Together these used 14 vCPU-hours."]}}